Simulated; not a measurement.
{"material": "amorphous C₅₈H₂₈Si₁₄ at 1.901 g/cm³", "nominal_atomic_percent": {"C": 58.0, "H": 28.0, "Si": 14.0}, "how_its_cells_were_made": "Learned potentials (NEPs) cooled 6 melts of about 122 atoms (starting temperature 3900 to 4000 K) at 8.5 to 35 K/ps, at the stated density. Of several coolings of each, the amorphous one of lowest energy was annealed by the learned potential PET-MAD. The amorphous ones were 6 from NEP89. VASP, in r²SCAN+rVV10 without spin, then relaxed each glass's atoms at 0 K. Springs hindered gas molecules from forming while it was hot. The density is an input. So fast a quench leaves far more dangling bonds than a real film has, and the composition may really crystallise or unmix.", "remarks": ["Some of these results are doubtful; see the notes after them."], "cell": "Number 3 of 6. One cell's values scatter about the glass's.", "atoms_in_the_cell": {"C": 71, "H": 34, "Si": 17}, "structure": {"method": "A learned potential's quench, last relaxed in r²SCAN+rVV10 by our DFT code.", "cubic_cell_side_angstrom": 10.603, "positions_angstrom": {"C": [[7.92, 3.5, 7.06], [2.68, 8.77, 1.66], [2.27, 8.45, 4.62], [2.57, 3.54, 0.27], [0.66, 8.08, 6.49], [8.47, 0.24, 2.5], [0.6, 3.93, 5.45], [7.65, 0.36, 9.53], [5.27, 3.9, 3.51], [7.03, 3.72, 5.99], [1.36, 6.23, 0.94], [9.28, 8.58, 2.27], [6.71, 3.82, 3.41], [4.8, 0.53, 1.62], [8.62, 6.54, 10.08], [1.03, 10.41, 5.67], [2.85, 4.36, 6.33], [0.12, 6.65, 1.24], [0.24, 3.42, 3.13], [7.99, 8.19, 1.9], [0.26, 10.31, 3.16], [6.23, 10.52, 9.12], [9.56, 5.89, 0.58], [5.6, 9.42, 5.65], [2.5, 3.66, 3.95], [10.45, 7.62, 2.41], [3.93, 4.66, 7.38], [9.53, 9.94, 2.55], [9.01, 7.95, 9.62], [6.96, 9.11, 1.66], [0.64, 3.29, 1.83], [7.2, 6.04, 10.43], [7.11, 4.65, 10.42], [8.76, 3.56, 2.04], [7.79, 7.11, 5.23], [6.13, 0.8, 2.04], [10.09, 4.08, 8.07], [10.07, 4.53, 10.57], [4.96, 3.63, 1.05], [7.19, 10.46, 2.06], [3.34, 4.09, 5.0], [6.38, 3.91, 0.92], [7.98, 3.96, 9.41], [4.41, 3.63, 2.39], [6.02, 2.71, 8.31], [7.28, 3.34, 8.34], [1.29, 10.15, 9.73], [10.07, 7.79, 8.59], [5.65, 8.71, 1.05], [4.05, 6.44, 10.28], [0.86, 4.58, 7.81], [10.56, 0.13, 4.63], [1.61, 5.37, 8.67], [1.31, 8.92, 5.66], [1.12, 3.64, 4.19], [7.3, 3.75, 2.07], [10.22, 8.44, 7.44], [3.0, 3.48, 2.64], [2.06, 3.34, 1.57], [9.8, 3.8, 5.63], [3.95, 3.55, 10.57], [4.68, 4.25, 4.74], [8.9, 3.67, 4.53], [9.3, 3.76, 6.94], [9.37, 4.18, 9.29], [5.41, 8.4, 6.79], [1.45, 4.29, 6.52], [7.5, 3.73, 4.64], [9.93, 3.37, 0.98], [6.25, 0.19, 6.03], [9.44, 3.55, 3.25]], "H": [[9.35, 8.58, 10.45], [2.49, 7.38, 4.72], [0.65, 10.47, 8.91], [7.19, 6.53, 7.8], [8.14, 10.29, 10.23], [7.41, 7.03, 4.21], [6.09, 0.92, 5.22], [7.6, 1.34, 10.0], [0.95, 7.03, 6.48], [7.77, 7.15, 1.74], [8.85, 5.98, 9.17], [6.37, 1.78, 2.39], [3.77, 6.42, 2.35], [8.61, 1.26, 2.82], [9.65, 10.21, 4.93], [8.16, 8.47, 9.17], [6.28, 8.98, 4.91], [4.11, 1.36, 1.74], [8.89, 5.64, 1.41], [8.28, 8.08, 5.34], [8.3, 0.46, 8.65], [0.87, 9.23, 10.14], [1.28, 0.33, 10.5], [10.21, 6.95, 3.25], [0.2, 7.01, 8.81], [4.27, 5.46, 0.09], [0.71, 0.57, 2.64], [9.56, 9.27, 7.19], [9.78, 2.44, 0.43], [10.31, 1.2, 4.66], [7.34, 0.04, 6.08], [8.56, 6.34, 5.37], [2.33, 9.3, 0.78], [0.62, 0.09, 6.64]], "Si": [[5.65, 1.01, 7.65], [3.0, 6.98, 1.19], [3.92, 9.57, 4.64], [3.31, 6.11, 8.5], [5.98, 8.72, 8.57], [3.36, 1.29, 7.7], [1.34, 8.75, 2.96], [4.96, 10.22, 10.48], [2.69, 0.79, 5.5], [3.06, 10.07, 9.06], [5.73, 7.26, 10.43], [1.29, 4.85, 10.33], [5.49, 4.71, 6.29], [6.46, 6.82, 6.52], [4.31, 3.22, 8.71], [4.3, 9.4, 2.27], [3.65, 8.28, 7.61]]}}, "density": {"method": "It's an input.", "g_per_cm3": 1.9}, "pressure": {"method": "The static pressure at that density, in r²SCAN+rVV10 by our DFT code.", "known_error": "It was within 1.5 GPa of VASP's in 19 films. It depends on the quench, and isn't a prediction of a deposited film's stress.", "gpa": -0.3}, "thermal_conductivity": {"method": "Calculated by the harmonic theory of Allen and Feldman, in r²SCAN+rVV10 without spin, by our plane-wave PAW DFT code. That relaxed the cell's atoms again at its volume, to 0.003 eV/Å, and found its force constants by perturbation theory, at 500 eV and the k-point (¼, ¼, ¼). They were interpolated to 4×4×4 wavevectors. The long-ranged forces of the Born charges are left out in this cell, where the filled and empty levels at that k-point, which may be a defect's, lie within 0.5 eV, and the levels there are smeared by 0.05 eV. A mode's diffusivity sums its couplings to the others by the heat flux, and we gave that sum's delta function a Gaussian's standard deviation of 2.2 meV, which is four spacings of the lower half of the modes. The modes have Bose–Einstein statistics, and the structure is frozen at every temperature. Anharmonicity, the long free paths of sound waves, any electrons' heat and a film's interfaces are left out.", "known_error": "It failed its check, and can read far too low. For 17 films of silicon nitride, silicon and carbon at room temperature, it gave a median 0.7 of the measured value, and 0.4 to 1.0 for eight in ten. It told them apart no better than one constant does. Hydrogenated silicon came out at a third of the measured value, and a bulk diamond-like carbon at under a tenth. Three carbon films read 0.8 to 1.5 at room temperature, and 0.4 to 0.9 at 100 K.", "at_300_k_w_per_m_k": 1.07, "along_x_y_and_z_at_300_k_w_per_m_k": [1.67, 0.388, 1.15], "by_temperature_w_per_m_k": {"100 K": 0.379, "150 K": 0.602, "200 K": 0.791, "250 K": 0.944, "300 K": 1.07, "400 K": 1.24, "500 K": 1.36, "600 K": 1.43}}, "notes_on_the_results": {"remarks": ["The cells together hold free molecules, which a real film might lose: 1 CH4."]}, "run_times": ["r²SCAN+rVV10 relaxation, perturbation theory and Allen–Feldman sums in our DFT code (122 atoms): 595 s on 16 vCPUs (AMD EPYC)."]}